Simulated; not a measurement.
{"formula": "SnGe4O9", "space_group": "C2", "property": "piezoelectric response", "method": {"name": "r²SCAN, from the Berry phases and stresses of strained cells, the Born charges and the vibrations at Γ, at 0 K", "program": "dft", "known_error": "In our tests of r²SCAN on three crystals like wurtzite, d₃₃ was 2 to 20% from the measured one, and a soft crystal's coefficients, or those whose electrons' and atoms' parts largely cancel, can be much further off."}, "notes": ["The coefficients are the independent ones of one domain, in Voigt's notation, with x along a and y in the plane of a and b. e is for a held strain, and d for a free crystal.", "The values leave out spin–orbit coupling.", "The remaining notes are on the crystal's structure and ground state.", "The gap in r²SCAN is typically 20 to 30% too narrow, by our tests."], "values": {"largest_longitudinal_e_C_per_m2": null, "largest_longitudinal_d_pC_per_N": null, "largest_shear_d_pC_per_N": null, "size_of_hydrostatic_d_pC_per_N": null, "largest_longitudinal_g_mV_m_per_N": null, "largest_thickness_coupling_k2_percent": null, "largest_shear_thickness_coupling_k2_percent": null, "largest_clamped_film_e31f_C_per_m2": null, "largest_harvesting_figure_GPa": null, "e_C_per_m2": null, "d_pC_per_N": null}, "structure": {"cell": {"a": 7.385, "b": 11.504, "c": 4.645, "beta": 114.76}, "sites": [["Sn", "2a", 0, 0, 0], ["Ge", "2a", 0, 0.708, 0], ["Ge", "2b", 0, 0.5318, 0.5], ["Ge", "4c", 0.2198, 0.3108, 0.3185], ["O", "2a", 0, 0.2709, 0], ["O", "4c", 0.1059, 0.8385, 0.8445], ["O", "4c", 0.1307, 0.5981, 0.8642], ["O", "4c", 0.1983, 0.4434, 0.4966], ["O", "4c", 0.22, 0.7045, 0.3933]], "relaxed_in": "r²SCAN", "starting_structure": "a calculated one from the Open Quantum Materials Database"}, "ground_state": {"method": "r²SCAN", "program": "dft", "energy_above_hull_meV_per_atom": 73, "magnetic_order": "none"}, "notes_on_the_results": {"notes": ["No reliable coefficients were found. With the atoms free, the lowest eigenvalue of the elastic constants, which counts a shear's constant twice, is −15.5 GPa, and still −2.5 GPa with the vibrations and strains stiffened by their likely error, so in this method the structure is mechanically unstable. The lowest eigenvalue belongs to a strain in the proportions ε₄ = 0.3, ε₆ = 1, with x along a and y in the plane of a and b. What the strained cells gave in r²SCAN follows. Those numbers are for a cell that is held in this shape, and don't count as results. Elastic constants, with the atoms free and no field: C₁₁ = 158, C₁₂ = 55.4, C₁₃ = 86.2, C₂₂ = 137, C₂₃ = 73.9, C₃₃ = 237, C₄₄ = 54.0, C₅₅ = 65.4, C₆₆ = −1.4, C₁₅ = −6.4, C₂₅ = −16.2, C₃₅ = −2.9 and C₄₆ = −19.8 GPa. Piezoelectric stress coefficients, with x along a and y in the plane of a and b: e₁₄ = −0.17, e₁₆ = −2.86, e₂₁ = −0.89, e₂₂ = −1.48, e₂₃ = −0.58, e₂₅ = −0.29, e₃₄ = −0.45 and e₃₆ = −1.59 C/m²."]}, "run_times": {"this_property": ["r²SCAN DFPT Γ-point phonons, permittivity and Born charges with their ground state (14 atoms, 54 k-points, further k-points of its own for the field's response): 28 s on 16 vCPUs (AMD EPYC).", "r²SCAN single point with Berry-phase polarisation, 9 runs (14 atoms, 96 k-points): 31 to 49 s each on 4 vCPUs (AMD EPYC), summing to 5.9 min.", "Together these used 31 vCPU-minutes."]}}